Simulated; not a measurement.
{"formula": "FeGaGe", "space_group": "Fddd", "property": "Bader charges", "method": {"name": "r²SCAN, with Bader's analysis of the density", "program": "our DFT code", "known_error": "In our tests on over 100 crystals, our DFT code's and VASP's mean charges of an element differed by 0.01 e in the median, and by about 0.3 e at most, in perchlorates, where our DFT code's match a calculation with all the electrons."}, "notes": ["A Bader charge is not an oxidation state: in a salt it's usually smaller, and in an alloy it also counts how the atoms share the space.", "Our own script averages the atoms' charges, and gives any maximum of the density on a bond between two like atoms of a non-metal or metalloid to those atoms.", "Electrons between the atoms, as in an electride, count as an atom's unless the density has a maximum there.", "The remaining notes are on the crystal's structure and ground state.", "r²SCAN puts the magnetic metals Cr, Fe and Co too low in energy beside many of their compounds, so one that has been made can seem unstable, most of all where that element is among its competing phases.", "r²SCAN can give a metal moments that are too large, or that the real one lacks, and can choose the wrong order."], "values": {"mean_charges_e": {"Fe": -0.02, "Ga": 0.14, "Ge": -0.13}, "mean_basin_volumes_Å3": {"Fe": 11.8, "Ga": 15.2, "Ge": 16.7}}, "structure": {"origin_choice": 2, "cell": {"a": 5.052, "b": 8.643, "c": 16.025}, "sites": [["Fe", "16g", 0.125, 0.125, 0.2527], ["Ga", "16g", 0.125, 0.125, 0.5361], ["Ge", "16f", 0.125, 0.2899, 0.125]], "relaxed_in": "r²SCAN", "starting_structure": "a calculated one from the Materials Project"}, "ground_state": {"method": "r²SCAN", "program": "our DFT code", "energy_above_hull_meV_per_atom": 107, "magnetic_order": "ferromagnetic"}, "run_times": {"this_property": ["Our DFT code, r²SCAN single point with Bader charges (12 atoms, 480 k-points, spin-polarised): 59 s on 16 vCPUs (AMD EPYC)."]}}